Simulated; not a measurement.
{"defect": "a dangling bond on Si, backed by two Si and one O", "passivant": "CH₃", "place": "0.6 Å into the Si from interface 1, the upper (001) face of Si under SiO₂", "stack": "HfO₂/SiO₂ on Si(001)", "series": ["one dangling bond's passivants (at H102, a dangling bond on Si, backed by two Si and one O) in a stack of HfO₂/SiO₂ on Si(001), by the passivant", "CH₃ on the dangling bonds in a stack of HfO₂/SiO₂ on Si(001)", "CH₃, at the dangling bond that H102 leaves in a stack of HfO₂/SiO₂ on Si(001), and in stacks of the same bonding, by the channel's share of Ge"], "model": "The clean cell has 289 atoms and is 10.9 × 10.9 Å in the plane. It repeats 16 Å of Si, 6 Å of amorphous SiO₂, 10 Å of amorphous HfO₂ and 6 Å of amorphous SiO₂, with no vacuum. The cell is a periodic stack of 16 Å of Si(001), at its own r²SCAN lattice in the plane, and 10 Å of amorphous HfO₂, of about 9.5 g/cm³, with 6 Å of amorphous SiO₂ between them on each side. The channel's two faces have 24 Si–O and 4 Si–H bonds, and 2 Si–Si between their own atoms. The film has just enough oxygen to close every shell. The learned potentials NEP89 and PET-MAD melted the film and cooled it over about 160 ps, with restraints that kept the faces' chosen bonds, the layers and a small dipole, and kept it from crystallising. It was chosen from several such quenches for a clean gap and a weak field in the channel, in r²SCAN. r²SCAN made and undid 24 defects in it, to let it settle, and relaxed its atoms and its period. A real interface has many local structures, and this is only one model.", "method": "Plane-wave PAW DFT in our DFT code, with waves that fade out about a cutoff of 510 eV and end at 561, the one k-point (¼, ¼, ¼) and 0.01 eV of Gaussian smearing. The meta-GGA r²SCAN and the screened hybrid HSE06 each relaxed all the atoms, at a fixed lattice. The learned potential PET-MAD, which knows no charge, relaxed 12 starts of the bare defect and 70 with the passivant, and proposed their forms. Rough neutral single points, and then the relaxed states' orbitals, suggested which charges could be stable with the Fermi level between about -1.6 and 2.7 eV on HSE06's scale below. No charge past ±4 was tried, nor past ±2 in a cell that differs from the clean one only by an O atom or an added H. r²SCAN relaxed the likeliest forms, and any that were built by rule, with the charge +1, 0 or −1 when bare and 0 with the passivant. In each charge that the passivated one held, it also relaxed any new form among the lowest two that another learned potential found from those forms and 32 or more distortions. For the passivated defect that search had two rounds, whose starts and forms are counted together, repeats included. The second had more and other distortions, and handed up to twice as many forms to r²SCAN. HSE06 relaxed the lowest of them, and further starts. Each charge's lowest state was then solved again with a free spin and a search for lower electronic states. A charge counts only if it stays at the defect, and its periodic images are removed by this study's own solution of Komsa and Pasquarello's model for layered dielectrics. The single points are only of the charges that HSE06 holds. So small a cell can't show a shallow level. A layer's band edges are calculated apart, in the same functional on a k-mesh, and lined up by the potential at its inner atoms. They are the bulk material's, and lack a thin layer's confinement, though a monolayer's are those of the lone sheet. A crystal's have r²SCAN's shift from spin–orbit coupling, which nothing else has, and a glass's lie in the tails of its bands. No energy has vibrations or temperature.", "known_errors": "Against 10 measured activation energies of H₂'s reaction with dangling bonds and of the H's loss, with zero-point terms, HSE06 was 0.35 eV off on average (16% of their size). That missed our marks, but beat predicting no change between like cases. The others' mean misses were: HISS 0.36 eV (17%), r²SCAN 0.39 eV (18%). At the Si and Ge of a channel, its barriers counted from H₂ in the gas were on average 0.33 eV too low (21%), and its energies to free an H atom 0.48 eV too high (18%). Some of the measured barriers count from H₂ dissolved in the oxide, which could move that first error by 0.1 eV (6%) either way. Those are all in Si, SiGe, SiC or SiO₂, and no other material's, passivant's or step's energy was checked. r²SCAN's anharmonic X–H stretches were on average 2.6% from 12 measured ones, some of them on free surfaces. That failed our check, as it did no better between like cases than predicting no change. Against 10 measured levels of dangling bonds at Si and SiC under SiO₂, HSE06 was 0.58 eV off on average (28% of the gap). That failed our check, as it did no better between like cases than predicting no change. On Si its +1/0 levels were on average 0.31 eV too low (28%), and its 0/−1 levels 0.13 eV too high (12%). On SiC those of a C adatom over a second-layer C, which may not be the measured centre, were 2.01 eV too high (62%). Against 46 measured levels of main-group defects in bulk crystals, placed in the middle of such stacks' channels, HSE06 gave a value for 43, and was 0.13 eV off on average (7% of the gap). That missed our marks, but beat predicting no change between like cases. Against 24 measured levels of transition metals placed likewise, HSE06 was 0.18 eV off on average (13% of the gap). That passed our check. Against 9 measured levels in insulators, which are less surely assigned, HSE06 gave a value for 7, and was 0.54 eV off on average (8% of the insulator's calculated gap), mostly too low. That missed our marks, but beat predicting no change between like cases. Against 36 measured valence offsets at insulators, HSE06 was 0.73 eV off on average (36% of their size), mostly too low. That missed our marks, but beat predicting no change between like cases. HSE06's isotropic hyperfine couplings were a median of 22% from 9 measured ones. That missed our marks, but beat predicting no change between like cases. This stack's HSE06 barrier for holes from Si into amorphous SiO₂, as a mean over its interfaces, is 0.61 eV (14%) under the median of 4 laboratories' measurements. This stack's HSE06 barrier for holes from amorphous HfO₂ into amorphous SiO₂, as a mean over its interfaces, is 0.54 eV (53%) under the median of 2 laboratories' measurements. This stack's HSE06 barrier for electrons from the valence edge of Si into amorphous SiO₂, as a mean over its interfaces, is 0.63 eV (15%) under the median of 2 laboratories' measurements. A 4×4 k-mesh moved r²SCAN's formation energies of seven defects by up to 0.03 eV (about 1%) in a stack on Si that is 12 Å wide, and a Si vacancy's by 0.18 eV (about 5%) in one of 11 Å. The search for forms had one round unless the method says two, and it can miss a lower one, above all in a glass. After one round, a harder search put some charge over 0.1 eV lower in r²SCAN in 18 of 70 random defects, by 0.55 eV on average (19% of those formation energies) and up to 1.3. After two, a third round did so in 8 of 50 others, by 0.47 eV on average (23% of those formation energies) and up to 1.0. A state with fewer than two unpaired electrons had our DFT code's light search for lower electronic states, and its standard one lowered none of 180 such states. In 139 defects, VASP's r²SCAN levels on the same structures differed by 0.02 eV on average (0.8% of the first layer's HSE06 gap). In 73 cases drawn at random, a wider search from another seed found a passivated form over 0.1 eV lower in r²SCAN for 21, by up to 3.44 eV (74% of its binding energy). In 69 cases, VASP's r²SCAN binding energy on the same structures differed by 0.03 eV on average (0.5%).", "notes": ["The stack was built round an H atom at this site, so a larger passivant may have less room than one that was there as the insulator grew.", "In each charge the search preferred forms in which the passivant stays as a cap on that atom. One with other bonds can be lower.", "Bare: At a level outside the gap of Si, one of the two charges would in time give its carrier to those bands. It stays at the defect here, since this thin cell's gap is wider or its own atoms hold it.", "With the passivant: No other charge was run, as no form had an orbital at the defect that could take one in that range. This cell can't show a shallow level.", "With the passivant: The defect may have further levels in its own layer's wider gap, since a charge whose orbital lies in the bands of Si can't be kept on it here."], "conventions": "Edges, levels and orbitals count from each functional's own valence edge of Si, where that layer comes nearest to the bare defect. A built-in field makes that edge vary with depth, which moves any energy that changes the charge. A binding energy is what it takes to remove the passivant, and a reaction energy is negative where passivation gives energy off. A solid element has its r²SCAN structure, a dense k-mesh, and no spin unless it's Cr, Mn, Fe, Co or Ni. An energy at an edge or at mid-gap has the Fermi level there in Si, and each defect in its lowest held charge. Atoms keep their numbers in the clean stack, added ones follow those, and z runs across the layers. Each near atom is at its periodic image nearest the defect, so a bond may cross the cell's edge. An IAO charge is an atom's charge in our DFT code's intrinsic atomic orbitals.", "band_edges_eV": {"HSE06": {"Si": {"valence": 0.0, "conduction": 1.13}, "amorphous SiO₂": {"valence": -3.96, "conduction": 3.52}, "amorphous HfO₂": {"valence": -3.2, "conduction": 2.36}}, "HISS": {"Si": {"valence": 0.0, "conduction": 1.41}, "amorphous SiO₂": {"valence": -4.45, "conduction": 4.1}, "amorphous HfO₂": {"valence": -3.63, "conduction": 2.73}}, "TASK": {"Si": {"valence": 0.0, "conduction": 1.0}, "amorphous SiO₂": {"valence": -3.73, "conduction": 4.77}, "amorphous HfO₂": {"valence": -2.93, "conduction": 2.39}}, "r²SCAN": {"Si": {"valence": 0.0, "conduction": 0.76}, "amorphous SiO₂": {"valence": -3.36, "conduction": 3.0}, "amorphous HfO₂": {"valence": -2.68, "conduction": 1.77}}, "G₀W₀ from HSE06, in the bulk crystal, on HSE06's scale, with no like correction to the defect's levels": {"known_error": "G₀W₀'s edges aren't shown to be better than the hybrids'. It has no vertex terms or vibrations, its gap of Si is 1.41 eV, or 26% over the 1.12 measured at room temperature, and a start from r²SCAN made seven crystals' gaps 6 to 15% narrower.", "Si": {"valence": -0.55, "conduction": 0.86}}}, "binding_energy_eV": {"against a free CH₃ radical": {"with both in charge 0": {"HSE06": 2.74, "HISS": 2.8, "r²SCAN": 2.76}, "at the valence edge": {"HSE06": 2.34, "HISS": 2.3, "r²SCAN": 2.65}, "at mid-gap": {"HSE06": 2.74, "HISS": 2.8, "r²SCAN": 2.76}, "at the conduction edge": {"HSE06": 2.74, "HISS": 2.8, "r²SCAN": 2.76}}}, "reaction_energy_at_mid-gap_eV": {"exchanging atoms with graphite and H₂ molecules": {"HSE06": -1.63, "HISS": -1.81, "r²SCAN": -1.66}, "from CH₄, giving off 1/2 H₂": {"HSE06": -0.26, "HISS": -0.35, "r²SCAN": -0.42}}, "effect on the gap of Si": {"bare, it has a deep level in the gap; with the passivant, it is neutral across the gap": ["HSE06", "HISS", "r²SCAN"]}, "lowest_held_charges_as_the_Fermi_level_rises_through_that_gap": {"bare": {"HSE06": ["+1", "0"], "HISS": ["+1", "0"], "TASK": ["+1", "0"], "r²SCAN": ["+1", "0"]}, "passivated": {"HSE06": ["0"], "HISS": ["0"], "r²SCAN": ["0"]}}, "charge_transition_levels_eV": {"bare": {"+1/0": {"HSE06": 0.4, "HISS": 0.5, "TASK": 0.17, "r²SCAN": 0.11}, "0/−1": {"HSE06": 1.35, "HISS": 1.69, "TASK": 1.27, "r²SCAN": 1.07}}, "passivated": "No deep level was found."}, "agreement_of_the_functionals": {"spread_of_the_binding_energy_at_mid-gap": "0.06 eV, or 2% of HSE06's binding energy", "all_give_the_reaction_with_the_elements_one_sign": true, "all_give_one_effect_on_the_gap": true}, "bare_at_mid-gap_in_HSE06": [{"charge": "0", "net_spin_moment_mu_B": 1, "atoms": [{"atom": "Si91", "bonds_angstrom": {"O97": 1.659, "Si81": 2.315, "Si88": 2.324}, "bond_angles_degrees": [107.5, 107.9, 112.8], "iao_charge": 0.52, "iao_charge_in_the_clean_stack": 0.67}], "largest_move_of_a_host_atom_angstrom": {"within 5 Å": 0.06, "beyond": 0.03}, "hirshfeld_spins": {"Si91": 0.55}, "hyperfine_couplings_MHz": [{"atom": "Si91", "isotope": "Si-29", "isotropic": -464.3, "principal_values": [-597.8, -399.1, -396.1]}, {"atom": "Si81", "isotope": "Si-29", "isotropic": -28.8, "principal_values": [-41.5, -23.4, -21.6]}, {"atom": "Si88", "isotope": "Si-29", "isotropic": -28.7, "principal_values": [-41.3, -23.4, -21.5]}, {"atom": "O97", "isotope": "O-17", "isotropic": -25.5, "principal_values": [-38.6, -19.2, -18.5]}], "localised_orbitals": [{"eV": 0.03, "spin": "up", "filling": 1.0, "share_on_the_near_atoms": 0.78, "largest_shares": {"Si91": 0.4, "Si81": 0.08, "Si88": 0.08}}], "included_correction_for_periodic_images_eV": 0.0}], "passivated_in_HSE06": [{"charge": "0", "net_spin_moment_mu_B": 0, "atoms": [{"atom": "C290", "bonds_angstrom": {"H292": 1.078, "H291": 1.086, "H293": 1.095, "Si91": 1.862}, "bond_angles_degrees": [99.7, 106.6, 107.7, 109.2, 112.5, 119.8], "iao_charge": -0.77}, {"atom": "H291", "bonds_angstrom": {"C290": 1.086}, "iao_charge": 0.18}, {"atom": "H292", "bonds_angstrom": {"C290": 1.078}, "iao_charge": 0.19}, {"atom": "H293", "bonds_angstrom": {"C290": 1.095}, "iao_charge": 0.16}, {"atom": "Si91", "bonds_angstrom": {"O97": 1.666, "C290": 1.862, "Si81": 2.306, "Si88": 2.328}, "bond_angles_degrees": [97.8, 106.7, 107.1, 108.4, 114.2, 122.8], "iao_charge": 0.85, "iao_charge_in_the_clean_stack": 0.67}], "new_bonds_angstrom": {"Si91–C290": 1.86, "C290–H291": 1.09, "C290–H292": 1.08, "C290–H293": 1.09}, "largest_move_of_a_host_atom_angstrom": {"within 5 Å": 0.13, "beyond": 0.05}, "included_correction_for_periodic_images_eV": 0.0, "near_atoms_angstrom": {"C290": [0.08, 0.05, 0.13], "H293": [0.33, 0.85, -0.57], "H291": [0.99, -0.54, 0.26], "H292": [-0.2, 0.5, 1.06], "Si91": [-1.2, -0.86, -0.88], "O97": [-2.28, -1.94, -0.21], "O272": [-0.24, -2.04, 2.21], "O129": [-2.15, -0.08, 2.13], "Si81": [0.24, -2.02, -2.25], "O103": [1.26, 2.76, 0.83], "Si88": [-2.46, 0.77, -1.97], "O101": [1.74, -2.72, 0.52], "O205": [-0.95, 2.25, 2.32], "Si92": [2.02, 2.8, -0.66], "Si217": [-1.69, -1.51, 2.77], "Si119": [1.28, -2.64, 2.07], "Si84": [2.98, 0.91, -1.84], "Si175": [-2.39, 1.52, 2.31], "Si76": [1.69, -0.51, -3.29], "Si275": [0.0, 3.39, 1.66], "Si90": [1.33, -3.51, -0.84], "O106": [3.83, -0.62, 0.82], "O236": [2.52, -1.8, 2.72], "Si83": [0.38, 3.58, -2.14], "Si94": [-3.42, -3.03, -0.7]}}], "hydrogen's_vibrations_in_r²SCAN": {"charge": "0", "stretches_with_only_that_bond's_atoms_moving_per_cm": [{"bond": "C290–H293", "length_angstrom": 1.094, "with_H": {"harmonic": 3034, "anharmonic_fundamental": 2907}, "with_D": {"harmonic": 2227, "anharmonic_fundamental": 2159}}]}, "higher_forms_with_the_passivant": {"charge 0": {"r²SCAN": [{"eV_higher": 0.05, "net_spin_moment_mu_B": 0, "new_bonds_angstrom": {"Si91–C290": 1.86, "C290–H291": 1.09, "C290–H292": 1.08, "C290–H293": 1.08}}]}}, "run_times": ["r²SCAN relaxation in our DFT code, 16 runs (288 to 292 atoms): 144 to 383 s each on 16 vCPUs (AMD EPYC).", "search of the defect's forms with the learned potential PET-MAD, 3 runs (288 to 292 atoms): 442 to 784 s each on 16 vCPUs (AMD EPYC).", "r²SCAN single point with a search for lower states in our DFT code, 2 runs (289 to 292 atoms): 184 to 194 s each on 32 vCPUs (AMD EPYC).", "r²SCAN rough single points on the proposed forms in our DFT code, 5 runs (288 to 292 atoms): 39 to 178 s each on 16 vCPUs (AMD EPYC).", "r²SCAN single point with a search for lower states in our DFT code, 3 runs (288 atoms): 22 to 35 s each on one H200.", "HSE06 relaxation in our DFT code, 2 runs (289 to 292 atoms): 411 to 481 s each on 32 vCPUs (AMD EPYC).", "HSE06 single point with a search for lower states in our DFT code, 2 runs (289 to 292 atoms): 73 to 74 s each on one H100.", "HSE06 relaxation in our DFT code, 2 runs (288 atoms): 25 to 31 s each on one H200.", "HSE06 relaxation in our DFT code (288 atoms): 44 s on one H100.", "HSE06 single point with a search for lower states in our DFT code, 3 runs (288 atoms): 68 to 74 s each on one H200.", "HISS single point with a search for lower states in our DFT code, 5 runs (288 to 292 atoms): 98 to 114 s each on one H200.", "TASK single point with a search for lower states in our DFT code, 2 runs (288 atoms): 18 to 39 s each on one H200.", "TASK single point with a search for lower states in our DFT code (289 atoms): 215 s on 32 vCPUs (AMD EPYC).", "TASK single point with a search for lower states in our DFT code (288 atoms): 37 s on one H100.", "relaxations with a learned potential, and not DFT, 2 runs (292 atoms): 4 to 17 s each on one shared H100.", "r²SCAN displacements of hydrogen in our DFT code (292 atoms): 548 s on 16 vCPUs (AMD EPYC)."]}